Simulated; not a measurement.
{"title": "The resistivity that dilute Ni adds to Al", "method": "Plane-wave PAW DFT in our DFT code, at 570 eV with a Fermi–Dirac smearing of 0.1 eV. In a small cell of 64 sites, r²SCAN relaxed each defect from one or more shaken starts with no symmetry, and the lowest end was searched for lower electronic and magnetic states in each functional but LAK, which is run without spin, and only where r²SCAN finds no moment. A moment that gains under 0.01 eV is dropped. That form, and up to two within 0.2 eV of it, were then relaxed with their symmetry held in a large cell of 216 sites at the crystal's own lattice, which chose between them. The resistivity is that of a lone defect in the infinite metal, to all orders in the large cell's self-consistent potential (on 4×4×4 k-points), and is averaged over its equivalent sites and orientations. One at.% is one defect for each 100 of the crystal's atoms. PBEsol, RPBE and LAK take the same structure, scaled to their own volume of the crystal. It's the cold, dilute limit, with no phonons, clusters or Kondo effect, and with no spin–orbit coupling unless that is named.", "our tests": "In our r²SCAN tests on about ten symmetric defects in six good metals, a denser mesh or a smearing of 0.04 eV changed the resistivity by at most 2%, and a cell of half the size by at most 4% (or 5% for one very weak scatterer). On 28 impurities' places, about twice as many fresh starts of the same kinds found nothing lower by more than about 0.01 eV, but other kinds of start often did. The functionals' spread is no bound on the error. Where H, B, C, N, O, F, P, S, Cl or Ar stands for a host atom, it was also searched from farther off that site. That found a lower form or pair at about one site in five, as their records say. Other guests had that search only in a few roomy hosts. About 600 of the searched sites also had a wider search in VASP, which led to a still lower form or pair at about 4% of them, so some of the rest probably have one too.", "lab check": "This method passed its lab check on elemental metals. The main method differed from the measured residual resistivities of 67 solutes and vacancies, in 12 elemental metals, by 30% on average, where our limit for passing is 35%. The 6 vacancies were off by a factor of 1.6 on average (5 too high), and the 12 solutes in cobalt by a factor of 1.6 on average (11 too low). The worst was a magnetic solute, too low by a factor of 4.9 in r²SCAN, but within a quarter in three other functionals. The main method differed from 6 less certain values, among them Ru's only two, by a factor of 2.3 on average. We found no measurement for Rh, Ir or a compound.", "host": {"formula": "Al", "structure": "fcc", "space group": "Fm-3m (225)", "a, b and c in r²SCAN, Å": [3.995, 3.995, 3.995]}, "defects": [{"defect": "Ni on the Al site", "the added resistivity in the dilute limit, in µΩ·cm per at.%, as a mean over directions": {"r²SCAN": 2.11, "PBEsol": 1.87, "RPBE": 1.81, "LAK": 2.16}, "the methods' range, as % of their mean": 18, "that resistivity from the small cell, in r²SCAN": {"relaxed": 2.15, "with the host's atoms left on their sites": 2.28}, "the relaxed defect, in r²SCAN": {"nearest atoms' distances from it, Å (and those of their sites in the perfect crystal)": ["12 Al at 2.75 (2.83)"], "largest move of a host atom, Å": 0.07, "swelling of the crystal at a fixed number of sites, Å³, from the stress": -9.4}, "search": {"starts": 1}}], "series": ["The resistivity of Ni in place of an atom in conductors for wiring", "The resistivity of foreign atoms on the Al site of Al"], "structures, in r²SCAN": {"crystal": {"primitive vectors, Å": [[0.0, 1.9977, 1.9977], [1.9977, 0.0, 1.9977], [1.9977, 1.9977, 0.0]], "atoms, Å": ["Al 0 0 0"], "supercell, in primitive vectors": [[6, 0, 0], [0, 6, 0], [0, 0, 6]]}, "Ni on the Al site": {"place in the crystal, Å": [0.0, 0.0, 0.0], "nearest atoms, from there": ["Ni 0 0 0", "Al 1.947 1.947 0", "Al -1.947 -1.947 0", "Al 1.947 0 1.947", "Al 0 -1.947 1.947", "Al -1.947 0 -1.947", "Al 0 1.947 -1.947", "Al 0 1.947 1.947", "Al -1.947 0 1.947", "Al -1.947 1.947 0", "Al 0 -1.947 -1.947", "Al 1.947 0 -1.947", "Al 1.947 -1.947 0", "Al 0 0 4.007", "Al 0 4.007 0", "Al -4.007 0 0", "Al 4.007 0 0", "Al 0 -4.007 0", "Al 0 0 -4.007"]}}, "run_times": ["r²SCAN relaxation of the perfect crystal in our DFT code (1 atoms): 3 s on 8 vCPUs (AMD EPYC).", "r²SCAN relaxations from several starts, without symmetry, in our DFT code (64 atoms): 267 s on 16 vCPUs (AMD EPYC 9755).", "r²SCAN search for lower electronic states in our DFT code (64 atoms): 65 s on 16 vCPUs (Intel Xeon 6975P-C).", "PBEsol stresses of the perfect crystal, for its volume, in our DFT code (1 atoms): 5 s on 8 vCPUs (AMD EPYC).", "PBEsol search for lower electronic states in our DFT code (64 atoms): 67 s on 16 vCPUs (Intel Xeon 6975P-C).", "RPBE stresses of the perfect crystal, for its volume, in our DFT code (1 atoms): 6 s on 8 vCPUs (AMD EPYC).", "RPBE search for lower electronic states in our DFT code (64 atoms): 72 s on 16 vCPUs (AMD EPYC 9755).", "r²SCAN relaxation in our DFT code (216 atoms): 91 s on 16 vCPUs (AMD EPYC 9755).", "r²SCAN residual resistivity in our DFT code, 3 runs (64 to 216 atoms): 25 to 191 s each on 16 vCPUs (AMD EPYC, Intel Xeon).", "PBEsol residual resistivity in our DFT code (216 atoms): 283 s on 16 vCPUs (Intel Xeon).", "RPBE residual resistivity in our DFT code (216 atoms): 238 s on 16 vCPUs (Intel Xeon).", "LAK stresses of the perfect crystal, for its volume, in our DFT code (1 atoms): 6 s on 8 vCPUs (AMD EPYC).", "LAK residual resistivity in our DFT code (216 atoms): 343 s on 16 vCPUs (AMD EPYC 9755).", "r²SCAN single point on the perfect supercell in our DFT code, 2 runs (64 to 216 atoms): 6 to 13 s each on 16 vCPUs (AMD EPYC).", "PBEsol single point on the perfect supercell in our DFT code (216 atoms): 13 s on 16 vCPUs (AMD EPYC).", "RPBE single point on the perfect supercell in our DFT code (216 atoms): 14 s on 16 vCPUs (AMD EPYC).", "r²SCAN stresses of the perfect crystal, for its volume, in our DFT code (1 atoms): 4 s on 8 vCPUs (AMD EPYC)."]}